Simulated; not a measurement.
{"formula": "TaGe", "space_group": "Immm", "property": "optical response and colour of a metal", "method": {"name": "r²SCAN", "program": "dft", "known_error": "In our tests on 21 metals, its reflectance near 633 nm missed the measured one by 4 percentage points in the median, but by 19 to 28 in copper, TiN and AuAl₂, and in an earlier test by 38 in VN."}, "notes": ["The spectrum is that of independent particles, without local fields or spin–orbit coupling. The free electrons' damping isn't calculated, but taken as 0.1 eV. The transitions between bands are smeared by 0.1 eV, and their lifetimes, which would smooth peaks and dips, are left out.", "A reflectance is a flat surface's at normal incidence, and the colour is that of its mirror reflection in daylight. They and ε are means over polarisations. The film is free-standing and has that mean ε, and the sunlight is AM1.5G. The sphere is far smaller than the wavelength, and a value for a range is a mean over photon energy.", "The lowest plasmon is taken as the first energy at which ε₁ rises through zero with an ε₂ under 2, or under 5 if that zero is sharp. The strongest peak of energy loss can lie far higher. Over 8 eV ε₁ often grazes zero, so the plasmon can be many eV wide, and another zero could have counted. Its energy hasn't been tested against measurement."], "caution": "The crystal's structure or ground state is in some doubt; see the notes after the results.", "values": {"unscreened_plasma_energy_of_free_electrons_eV": 2.68, "least_unscreened_plasma_energy_over_polarisations_eV": 2.45, "polarisation_of_plasmon_and_onset": "along b", "lowest_plasmon_eV": 19.35, "interband_onset_eV": null, "reflectance_percent": {"450 nm": 46, "550 nm": 48, "633 nm": 53, "650 nm": 53}, "permittivity_at_633_nm": {"ε1": 5.3, "ε2": 23}, "interband_ε2": {"0.5 eV": 39, "0.75 eV": 35, "1 eV": 30, "1.25 eV": 27, "1.5 eV": 25, "2 eV": 23, "3 eV": 16, "5 eV": 9.4}, "colour_CIELAB": {"L*": 76, "a*": 4, "b*": 4, "C*": 5}, "sunlight_absorbed_by_an_opaque_piece_percent": 48, "daylight_through_a_10_nm_film_percent": 24, "width_of_hyperbolic_range_eV": 0.0, "absorption_of_a_small_sphere_in_water_um2_per_um3": {"400 to 700 nm": 12, "700 to 1350 nm": 4.2}, "mean_interband_ε2_from_800_to_2500_nm": 31}, "structure": {"cell": {"a": 3.421, "b": 5.156, "c": 7.874}, "sites": [["Ta", "4i", 0, 0, 0.3043], ["Ge", "4g", 0, 0.2377, 0]], "relaxed_in": "r²SCAN", "starting_structure": "a calculated one from the Alexandria database"}, "ground_state": {"method": "r²SCAN", "program": "dft", "energy_above_hull_meV_per_atom": 89, "magnetic_order": "none"}, "notes_on_the_results": {"notes": ["The free electrons' plasma energy is 2.68 eV (2.6 along a, 3.0 along b and 2.4 along c). The plasmon is given for light polarised along b, where the crystal conducts best. That polarisation's ε₁ first rises through zero at 0.45 eV, but with an ε₂ of 57 that is too damped to count as a plasmon. The lowest zero that is sharp, or has little loss, is the plasmon at 19.35 eV.", "Up to 8 eV, the mean ε₂ of the transitions between bands has a local peak of 13 at 6.3 eV. For light polarised along b, the ε₂ of the transitions between bands is already over 1 at 0.3 eV, the lowest energy that is looked at, so no onset is given. A clear window, in which it stays under 1 just above the plasmon, is looked for only where the plasmon lies under 5 eV.", "At 633 nm, depending on the polarisation, it reflects 51% along a, 56% along b and 54% along c, a contrast of 5 points.", "Between 0.5 and 5 eV, a small sphere of it in water absorbs with its most prominent peak at 4.44 eV, where its cross-section for each volume is 37 μm² per μm³ and ε is 0.82 + 9.8i for the polarisation that absorbs most. The sphere's plasmon needs ε₁ near −3.5 and a small ε₂.", "From 3.53 eV to 4.21 eV, ε₁ is negative for one polarisation and positive for another, and that is the widest of several such stretches. But to count as hyperbolic it has to be larger in size than ε₂ in both, and no such range is 0.05 eV wide. Within that stretch it comes nearest at 3.68 eV, where ε is 0.74 + 9.8i along a, −1.0 + 16i along b and −0.20 + 16i along c.", "The remaining notes are on the crystal's structure and ground state.", "Another structure of this formula, one from Alexandria in space group P2_13, lies 71 meV per atom below the crystal."]}, "run_times": {"this_property": ["r²SCAN single point with independent-particle optics (4 atoms, 864 k-points, 432-point k-mesh for the optics, 60 bands, k·p interpolation between the k-points): 35 s on 4 vCPUs (AMD EPYC)."]}}